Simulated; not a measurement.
{"formula": "TiCoGa", "space_group": "P-62m", "property": "magnetic ground state among collinear orders", "method": {"name": "r²SCAN", "program": "dft", "known_error": "On metals of V to Ni other than oxides and halides in our tests, it told rightly whether a magnet has a net moment or is an antiferromagnet in 82 of 96, made strong magnets' net moments 14% too large on average, and gave moments to 13 of 22 that have no magnetic order. Its competing phases and elements may have used any of our builds. Put on one zero, their energies agreed within 0.13 meV per atom in nine of ten, but about one magnetic run in fifty ended in another state."}, "notes": ["The moments are spins alone, and a site's is that within a sphere whose radius is about 0.4 of its atom's shortest bond.", "A label such as Co1 counts that element's sites, in the structure's order.", "The polarisation is averaged over about 0.1 eV.", "Moments that are too large can reverse the polarisation's sign, as they do in iron.", "r²SCAN puts the magnetic metals Cr, Fe and Co too low in energy beside many of their compounds, so one that has been made can seem unstable, most of all where that element is among its competing phases.", "In our tests r²SCAN made most magnetic metals' net moments too large, a few by over half. A weak moment can be several times too large, and even a large one may not be real."], "caution": "Some of these results are doubtful; see the notes after them.", "values": {"magnetic_order": "ferrimagnetic", "kind_of_order_is_decided_in_this_method": false, "net_moment_μB_per_formula_unit": 0.11, "magnetisation_T": 0.032, "site_moments_μB": {"Ti": -0.05, "Co1": 0.61, "Co2": [0.9, -0.93]}, "spin_polarisation_at_fermi_level_percent": 12, "list_of_orders": [{"order": "the ground state's order (spins opposed in none of the Co1–Co1 pairs at 2.94 Å, none of the Co2–Co2 pairs at 2.94 Å, all at 3.96 Å and half of the Co1–Co2 pairs at 4.23 Å)", "energy_meV_per_magnetic_atom": -12.2}, {"order": "spins opposed in none of the Co1–Co1 pairs at 2.94 Å, none of the Co2–Co2 pairs at 2.94 Å, none at 3.96 Å and all of the Co1–Co2 pairs at 4.23 Å (0.6 μB on Co)", "energy_meV_per_magnetic_atom": -0.2}, {"order": "parallel spins (0.2 μB on Ti and 0.4 μB on Co)", "energy_meV_per_magnetic_atom": 0}]}, "structure": {"cell": {"a": 6.871, "c": 2.958}, "sites": [["Ti", "3f", 0.3864, 0, 0], ["Co", "1a", 0, 0, 0], ["Co", "2d", "1/3", "2/3", 0.5], ["Ga", "3g", 0.7199, 0, 0.5]], "relaxed_in": "r²SCAN", "starting_structure": "a calculated one from the Alexandria database"}, "ground_state": {"method": "r²SCAN", "program": "dft", "energy_above_hull_meV_per_atom": 47}, "notes_on_the_results": {"notes": ["By their coarse meshes of k-points, the list's energies can be several meV off.", "The magnetic order is undecided, since most of the net moment is that of Co spins, alone or in chains or layers, on which the other spins' couplings largely cancel, and no order was obtained that differs only in that these alternate. The values are for the one that ends lowest. Spins are parallel out to 2.96 Å, and opposed in all of the Co2–Co2 pairs at 3.97 Å and in half of the Co1–Co2 pairs at 4.23 Å.", "This is the lowest state found from 18 collinear starts. The list's distances and energies, per Co, are from rougher runs with fewer k-points, on the structure relaxed from parallel spins. With the two compared states relaxed and with the full k-points, this state lies 14.6 meV per Co below parallel spins. The list leaves out further states, from +12.0 up."]}}